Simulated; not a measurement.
{"formula": "Zn5SeS4", "space_group": "I-4m2", "property": "point defect", "of": {"defect": "interstitial Se"}, "method": {"name": "r²SCAN supercell at one k-point, searched from several starting structures in PBEsol, corrected for its size, and set against HSE06's band edges", "program": "VASP 6.6.1, with our DFT code for the band edges and the permittivity, and pydefect 0.10.1 for the correction", "known_error": "This sort of defect wasn't checked systematically, but donors' levels deeper than 0.1 eV were 0.4 eV from measured ones on average, and anion vacancies' 0.6 eV; formation energies were 0.5 eV off for Schottky and Frenkel pairs, nearly all in halides, and a like calculation of neutral oxygen vacancies was 0.8 eV off."}, "notes": ["The remaining notes are on the crystal's structure and ground state.", "The gap in r²SCAN is typically 20 to 30% too narrow, by our tests."], "caution": "Some of these results are doubtful; see the notes after them.", "values": {"host_band_gap_eV": 3.05, "stable_charges": [2, 1, 0], "transition_levels": [{"charges": "+2/+1", "above_valence_band_eV": 0.47, "below_conduction_band_eV": 2.57}, {"charges": "+1/0", "above_valence_band_eV": 0.78, "below_conduction_band_eV": 2.26}], "formation_energy_with_fermi_level_at_valence_band_top_eV": {"+2": 1.57, "+1": 2.04, "0": 2.82, "-2": 9.33}, "formation_energy_with_fermi_level_in_mid_gap_eV": 2.82, "growth_for_these_energies": {"favours_the_defect": "most", "chemical_potentials_from_elements_at_0_K_eV": {"Se": 0.0}, "in_equilibrium_with": ["the phases into which the crystal would decompose, in its place", "elemental Se"]}, "opposite_growth": {"chemical_potentials_from_elements_at_0_K_eV": {"Se": -1.7}, "in_equilibrium_with": ["the phases into which the crystal would decompose, in its place", "elemental Zn", "solid ZnSe from the Materials Project"], "adds_to_formation_energy_eV": 1.7}, "unpaired_electrons": {"+2": 0, "+1": 1, "0": 0}, "capture_of_a_carrier": {"charge_before": 1, "captures": "electron", "zero_phonon_line_eV": 2.27, "relaxation_energy_eV": 0.83, "mean_phonon_energy_meV": null, "huang_rhys_factor": null, "classical_barrier_to_nonradiative_capture_eV": null, "emission_peak_if_radiative_eV": 1.43, "emission_width_at_300_K_eV": 0.5}}, "structure": {"cell": {"a": 3.851, "c": 27.201}, "sites": [["Zn", "2a", 0, 0, 0], ["Zn", "4e", 0, 0, 0.1957], ["Zn", "4e", 0, 0, 0.4022], ["Se", "2c", 0, 0.5, 0.25], ["S", "4f", 0, 0.5, 0.0489], ["S", "4f", 0, 0.5, 0.6468]], "relaxed_in": "r²SCAN", "starting_structure": "a calculated one from the Materials Project"}, "ground_state": {"method": "r²SCAN", "program": "our DFT code", "energy_above_hull_meV_per_atom": 6, "magnetic_order": "none"}, "notes_on_the_results": {"notes": ["Charges from +2 to −2 were calculated, in a supercell of 90 atoms whose images lie 11.6 Å apart. There, at one mean-value k-point, away from Γ, VASP relaxed 22 defect structures with PBEsol, and then, with r²SCAN, the best at each charge that the defect held. A relaxation stops, often at its first step in the second functional, once it is predicted to gain under 4 meV more in the first or 8 meV in the second, and that gain is counted. One that runs out of steps may have up to 50 meV left. The size correction (after Kumagai and Oba) uses a static permittivity of 8.7.", "Aligned by the mean electrostatic potential, HSE06's valence-band top lies 0.41 eV below r²SCAN's, and its conduction-band bottom 0.20 eV above r²SCAN's, whose gap is 2.43 eV with the supercell's settings. Unless it is said below, a deep level stays put while those edges move, so its depth changes by that edge's shift.", "No negative state was found to be stable in the gap (though the crossing (0/−2) lies only 0.21 eV inside the conduction band).", "At a charge of 0, it has 1 Se at 2.27 Å and 2 Zn at 2.33 to 2.41 Å, and one Se atom has moved 1.2 Å away from it. At a charge of +1, with one unpaired electron and 83% of the atoms' spin on three Se, it has 1 Zn at 2.31 Å and 2 Se at 2.47 Å, and one Zn atom has moved 0.8 Å away from it. At a charge of +2, it has 2 Se at 2.37 Å and 1 Zn at 2.38 Å, and one Zn atom has moved 1.2 Å away from it.", "At a charge of −2 it or the atoms near it can rearrange, but the best such structure that was found misses being stable by 0.41 eV where it comes nearest: it has 4 Zn at 2.33 Å.", "These energies put the crystal 6 meV per atom above its competing phases of other formulas, which is within the functional's error, so it is taken as level with them, which narrows the chemical potentials' range or fixes them.", "At a charge of +1 the defect can capture an electron from the conduction-band bottom, which frees 2.27 eV. The atoms then rearrange, by 25.1 amu^½ Å in mass-weighted distance, and give 0.83 eV to phonons, so the emission peaks at 1.43 eV. Of that relaxation, 0.10 eV is the correction for the cell's size, mostly for the ions' polarisation beyond it. The motion and its forces are only those within the cell. An atom moves by 1.5 Å or more, so that distance is too long if a like site lies nearer. By the forces that set off that motion, the phonons' mean energy is 17 meV, and so the Huang–Rhys factor is 49. That makes the band 0.28 eV wide at half its height in the cold, and 0.50 eV at 300 K. The two states' parabolas cross 0.62 eV up, which is the classical barrier to capture without light. Any error in HSE06's gap passes into these energies. One pair of parabolas doesn't describe so long a move, so the phonons' energy, the Huang–Rhys factor and the barrier can't be trusted. In our tests in GaN, this method's emission peaks were 0.15 to 0.9 eV too low.", "With the Fermi level at the valence-band top, the formation energy is 6.94 eV at a charge of −1. By these runs that charge is never stable, and in a larger cell the defect may not keep it.", "Each charge's spin was chosen at a k-point that splits degenerate levels, and in PBEsol unless another came close there, so a higher one may be the true one. Only its likeliest places were calculated, so a lower one may have been missed. Only the nearest neighbours are listed, so longer bonds may be left out. HSE06 often makes so wide a gap too narrow, by a few tenths of an eV or, in the widest, by over 2 eV, so levels may lie further from one edge or both than is given, and one just inside the true gap may be missed. The edges' error also passes into the formation energies of charged states, and of those with a shallow or localised carrier."]}, "run_times": {"this_property": ["Our DFT code, r²SCAN single point (10 atoms, 49 k-points): 9 s on 4 vCPUs (AMD EPYC).", "Our DFT code, HSE06 single point (10 atoms, 49 k-points): 41 s on 16 vCPUs (AMD EPYC).", "Our DFT code, r²SCAN single point with band energies (10 atoms, 144 k-points, bands at 4 k-points): 14 s on 4 vCPUs (AMD EPYC).", "Our DFT code, r²SCAN DFPT Γ-point phonons, permittivity and Born charges with their ground state (10 atoms, 81 k-points, further k-points of its own for the field's response): 33 s on 16 vCPUs (AMD EPYC).", "pydefect, finite-size charge corrections, 19 runs: 2 to 4 s each on 4 vCPUs (AMD EPYC), summing to 55 s.", "Its runs, timed or not, include those on the perfect crystal, and any on an element, but not those behind its hull of competing phases."]}}